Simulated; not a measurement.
{"formula": "DyFe3(BO3)4", "space_group": "P3_121", "property": "band gap and magnetic moments under pressure", "method": {"name": "r²SCAN+U (U = 2.5 eV on Fe), from cells of slightly less and more volume with the shape and atoms relaxed, at 0 K", "program": "our DFT code", "known_error": "In our tests of r²SCAN on nine mostly stiff crystals without moments, the gap's dE/d ln V was on average 1.0 eV from the measured one and its dE/dP 7 meV per GPa, though a soft crystal's error per GPa can be many times that, and those tests say nothing of a magnet's slopes; none of those tests used our PAW files with 4f in the core."}, "notes": ["With 4f held in the core, the band edges are those of the other electrons, and the real crystal may have a 4f level between them.", "The remaining notes are on the crystal's structure and ground state.", "Dy is calculated as trivalent, with its 4f electrons held in the core, so their moment and levels are left out. Its PAW file is pslibrary's, regenerated with an added f projector that was set by agreement with VASP.", "In our tests on oxides, the gap in r²SCAN with a U missed measured ones by 0.5 eV on average, and was about as often too wide as too narrow.", "r²SCAN+U can choose the wrong magnetic order, or give one to a crystal that really has none."], "structure": {"cell": {"a": 9.523, "c": 7.568}, "sites": [["Dy", "3a", 0.336, 0, "1/3"], ["Fe", "3a", 0.8833, 0, "1/3"], ["Fe", "6c", 0.2102, 0.6629, 0.9861], ["B", "3b", 0.3317, 0, "5/6"], ["B", "3b", 0.7786, 0, "5/6"], ["B", "6c", 0.1282, 0.6784, 0.4818], ["O", "3b", 0.1877, 0, "5/6"], ["O", "3b", 0.9224, 0, "5/6"], ["O", "6c", 0.0038, 0.5301, 0.8531], ["O", "6c", 0.1234, 0.818, 0.5105], ["O", "6c", 0.1453, 0.4747, 0.1556], ["O", "6c", 0.1474, 0.7856, 0.1468], ["O", "6c", 0.2809, 0.7009, 0.4515]], "relaxed_in": "r²SCAN+U (U = 2.5 eV on Fe)", "starting_structure": "a calculated one from the Materials Project"}, "values": {"gap_slope_with_pressure_meV_per_GPa": 12.9, "gap_slope_with_log_volume_eV": -2.07, "least_direct_gap_slope_with_log_volume_eV": -2.07, "log_moment_slope_with_log_volume": 0.03, "hydrostatic_bulk_modulus_GPa": 161}, "ground_state": {"method": "r²SCAN+U", "program": "our DFT code", "energy_above_hull_meV_per_atom": 19, "band_gap_eV": 2.69, "magnetic_order_without_4f_moments": "antiferromagnetic"}, "notes_on_the_results": {"notes": ["With 2% less and more volume (steps of 0.02 in ln V), and the shape and atoms relaxed, in the same magnetic order, the pressure changes by +3.35 and −3.08 GPa, which is a bulk modulus of 161 GPa. Each 1% of volume changes a by 0.23% and c by 0.54%.", "The r²SCAN+U gap changes by +38 meV when squeezed and by −45 meV when stretched, so dE/d ln V is −2.07 eV and dE/dP is 12.9 meV per GPa.", "The gap stays direct, so the least direct gap has nearly the same slope.", "The integral of the spin density's size, which is 0.71 μB per atom, changes by −0.07% when squeezed and by +0.05% when stretched, so d ln m/d ln V is 0.03."]}, "run_times": {"this_property": ["Our DFT code, r²SCAN+U relaxation in a fixed cell, 5 runs (120 atoms, 36 k-points, spin-polarised): from 1.8 min (1 step) to 3.3 min (5 steps) on 16 vCPUs (AMD EPYC), summing to 13 min.", "Our DFT code, r²SCAN+U single point with band energies, 3 runs (120 atoms, 36 k-points, bands at 13 k-points, spin-polarised): 77 s to 1.8 min each on 16 vCPUs (AMD EPYC), summing to 4.6 min.", "Together these used 4.6 vCPU-hours."]}}